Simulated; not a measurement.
{"material": "amorphous Ta₂Zr₂O₉ on Ge", "family": "amorphous insulators on silicon, germanium and other cubic channels", "design": {"channel": "Ge", "host": "Ta", "guest": "Zr", "share": 0.5, "nitrogen": 0}, "what": "one cell of amorphous Ta₂Zr₂O₉", "formula": "Ta16Zr16O72", "method": "Quenched from the melt with the learned potential PET-MAD, which also gave the vibrations, and relaxed with its cell in r²SCAN (our DFT code). The gap with vibrations is from one snapshot, so its difference from the gap at rest is noisy. A gap is at Γ. It passes over one filled level for every 20 anions, and up to as many empty ones that are spread over fewer than ten atoms. The optical permittivity is from r²SCAN in VASP.", "check_against_measurements": {"summary": "This method failed its check, against internal photoemission from one group on 12 channels and photoemission from seven groups on silicon. Between channels, a change in the insulator's conduction edge over the channel's valence edge was 0.68 eV off (root mean square), where 0.5 was allowed and predicting no change gives 0.70. A change of insulator was 0.69 eV off for electrons, against 0.64, and 0.87 for holes, against 0.92. Without silica, both were about twice as far off as predicting no change. Against internal photoemission, the conduction edges of insulators other than silica lay 0.5 eV too low on silicon, on average, and 0.5 eV too high on germanium. Barriers for holes were 0.7 eV too high on average, and Al₂O₃'s and HfO₂'s on silicon 0.9 to 2.3 eV too high. Nine of the alloy channels weren't compared, SiGe among them. The channel's gap, which the barrier for electrons subtracts, is unchecked, as are the density, the permittivity and the bonds.", "properties": {}}, "caveats": ["By our own rule, a cell is partly crystallised if its cations' strongest Bragg peak is over half a perfect crystal's. Glassy ones have 0.15 to 0.4 of it, and some lie between.", "The hybrid's gaps of these glasses can miss those of real films by about 2 eV either way. Silica's is 9.9 eV against a measured 8.9 (Afanas'ev and Stesmans, 2000)."], "quench_ps": 13.8, "partly_crystallised": false, "density_g_cm3": 6.219, "optical_permittivity_zz": 4.044, "gap_ev": {"r2scan": 3.992, "hse06": 5.041, "dielectric_dependent_pbe0": 5.783, "dielectric_dependent_pbe0_with_vibrations": 5.753}, "cations": {"Ta": {"anions_around": 5.688, "median_bond_angstrom": 1.96}, "Zr": {"anions_around": 6.312, "median_bond_angstrom": 2.133}}, "largest_force_left_ev_angstrom": 0.055, "structure_from_learned_potential": {"lattice_angstrom": [[11.497, 0.0, 0.0], [0.0, 11.497, 0.0], [0.0, 0.0, 11.497]], "sites_fractional": [["Ta", 0.7879, 0.8279, 0.0257], ["O", 0.6045, 0.0755, 0.6752], ["O", 0.7157, 0.583, 0.7105], ["Ta", 0.5409, 0.0952, 0.8346], ["O", 0.5408, 0.0033, 0.4242], ["O", 0.6305, 0.5713, 0.9405], ["O", 0.8356, 0.773, 0.8597], ["O", 0.2183, 0.2871, 0.2861], ["O", 0.9256, 0.9241, 0.9931], ["O", 0.2536, 0.0481, 0.038], ["O", 0.1035, 0.5363, 0.6529], ["O", 0.6037, 0.5198, 0.4463], ["O", 0.0744, 0.344, 0.8439], ["O", 0.807, 0.6153, 0.3767], ["Zr", 0.6772, 0.9887, 0.2788], ["Ta", 0.4092, 0.1021, 0.4159], ["O", 0.9568, 0.8986, 0.2319], ["O", 0.659, 0.3137, 0.3345], ["Ta", 0.177, 0.7155, 0.9332], ["Zr", 0.0593, 0.7699, 0.26], ["O", 0.3592, 0.4612, 0.4191], ["Ta", 0.3807, 0.7598, 0.6893], ["Zr", 0.1856, 0.467, 0.7811], ["O", 0.4554, 0.6209, 0.1125], ["O", 0.0771, 0.4651, 0.4104], ["O", 0.9047, 0.4558, 0.9936], ["O", 0.2095, 0.5242, 0.2012], ["Zr", 0.4421, 0.6071, 0.9417], ["O", 0.2565, 0.7209, 0.5928], ["O", 0.8607, 0.2241, 0.0902], ["O", 0.8077, 0.9653, 0.6403], ["O", 0.6993, 0.0495, 0.8709], ["Zr", 0.0804, 0.7039, 0.6098], ["Ta", 0.3831, 0.7437, 0.1934], ["O", 0.4662, 0.697, 0.3294], ["O", 0.4561, 0.003, 0.9478], ["O", 0.9806, 0.0723, 0.4726], ["O", 0.997, 0.601, 0.2525], ["Zr", 0.4252, 0.0508, 0.124], ["Ta", 0.6754, 0.7085, 0.8166], ["O", 0.8252, 0.6844, 0.0877], ["Ta", 0.8021, 0.1052, 0.7474], ["Zr", 0.9492, 0.2354, 0.5118], ["Zr", 0.1736, 0.196, 0.1306], ["O", 0.3205, 0.7463, 0.011], ["O", 0.8513, 0.4421, 0.2081], ["Ta", 0.6327, 0.6723, 0.3375], ["O", 0.9046, 0.31, 0.3527], ["O", 0.5034, 0.6798, 0.7812], ["Zr", 0.9314, 0.0529, 0.1292], ["Zr", 0.7416, 0.521, 0.07], ["Ta", 0.9162, 0.4881, 0.3583], ["Zr", 0.0494, 0.521, 0.093], ["O", 0.2338, 0.7809, 0.2496], ["O", 0.6398, 0.7977, 0.9618], ["O", 0.0842, 0.349, 0.091], ["O", 0.3072, 0.0964, 0.5384], ["O", 0.753, 0.9613, 0.1194], ["O", 0.804, 0.1184, 0.2706], ["O", 0.0733, 0.7189, 0.7954], ["O", 0.669, 0.7299, 0.503], ["O", 0.0973, 0.2568, 0.5895], ["O", 0.4706, 0.4044, 0.219], ["O", 0.294, 0.6284, 0.8176], ["O", 0.0683, 0.1035, 0.2208], ["O", 0.6718, 0.3538, 0.1005], ["O", 0.0405, 0.1505, 0.0028], ["Zr", 0.2357, 0.1947, 0.6714], ["O", 0.3787, 0.105, 0.7736], ["O", 0.9446, 0.0484, 0.7899], ["O", 0.8195, 0.2091, 0.6183], ["O", 0.6563, 0.8293, 0.7195], ["O", 0.8581, 0.4593, 0.5175], ["O", 0.1435, 0.8883, 0.9104], ["O", 0.1672, 0.0915, 0.7974], ["O", 0.8948, 0.6903, 0.5931], ["O", 0.4717, 0.8466, 0.5936], ["O", 0.4627, 0.2526, 0.4328], ["O", 0.6544, 0.5712, 0.2122], ["O", 0.3308, 0.0698, 0.2796], ["O", 0.3681, 0.2239, 0.092], ["O", 0.5476, 0.2354, 0.9076], ["Ta", 0.2745, 0.0058, 0.8796], ["Zr", 0.9837, 0.8817, 0.8218], ["O", 0.4068, 0.4425, 0.9504], ["O", 0.0384, 0.7813, 0.4377], ["O", 0.2923, 0.3472, 0.7183], ["O", 0.1459, 0.5446, 0.9477], ["Ta", 0.7792, 0.2807, 0.2275], ["O", 0.5663, 0.1071, 0.2017], ["Ta", 0.5167, 0.4004, 0.3709], ["Ta", 0.961, 0.2918, 0.9505], ["Zr", 0.492, 0.335, 0.0524], ["Ta", 0.7698, 0.6006, 0.5558], ["O", 0.6682, 0.8105, 0.2652], ["O", 0.845, 0.242, 0.8493], ["O", 0.0825, 0.7105, 0.0699], ["O", 0.7589, 0.9402, 0.4332], ["Ta", 0.2222, 0.4372, 0.334], ["O", 0.0269, 0.8769, 0.6468], ["O", 0.4576, 0.8833, 0.1701], ["Zr", 0.9253, 0.9189, 0.5025], ["Zr", 0.6393, 0.9254, 0.571], ["O", 0.3269, 0.8705, 0.7903]]}, "structure_after_r2scan": {"lattice_angstrom": [[11.349, 0.226, -0.321], [0.226, 11.608, -0.204], [-0.321, -0.204, 11.178]], "sites_fractional": [["Ta", 0.8, 0.8283, 0.0639], ["O", 0.6434, 0.0799, 0.661], ["O", 0.6947, 0.6327, 0.7106], ["Ta", 0.5563, 0.0594, 0.832], ["O", 0.5468, 0.9992, 0.4178], ["O", 0.6202, 0.594, 0.9332], ["O", 0.8101, 0.7751, 0.8739], ["O", 0.2134, 0.2954, 0.3146], ["O", 0.9159, 0.9216, 0.9943], ["O", 0.2504, 0.0393, 0.0511], ["O", 0.0939, 0.5183, 0.6757], ["O", 0.6101, 0.5461, 0.4473], ["O", 0.0864, 0.3246, 0.8556], ["O", 0.8079, 0.6236, 0.3762], ["Zr", 0.6838, 0.0028, 0.2856], ["Ta", 0.4327, 0.122, 0.3896], ["O", 0.9285, 0.8722, 0.2096], ["O", 0.6729, 0.3374, 0.3381], ["Ta", 0.159, 0.7052, 0.9371], ["Zr", 0.0577, 0.7633, 0.264], ["O", 0.3707, 0.4796, 0.4347], ["Ta", 0.3765, 0.7674, 0.6598], ["Zr", 0.1917, 0.4465, 0.7969], ["O", 0.4194, 0.6296, 0.1062], ["O", 0.0832, 0.4911, 0.4394], ["O", 0.899, 0.4435, 0.986], ["O", 0.2029, 0.5187, 0.2179], ["Zr", 0.4323, 0.6024, 0.935], ["O", 0.2557, 0.6891, 0.5776], ["O", 0.8524, 0.2239, 0.0835], ["O", 0.8136, 0.9212, 0.6672], ["O", 0.72, 0.079, 0.8689], ["Zr", 0.0814, 0.6782, 0.6172], ["Ta", 0.3752, 0.7746, 0.1811], ["O", 0.4787, 0.7291, 0.3147], ["O", 0.4321, 0.9809, 0.9245], ["O", 0.01, 0.9928, 0.4397], ["O", 0.9962, 0.599, 0.2597], ["Zr", 0.4299, 0.0701, 0.0971], ["Ta", 0.6472, 0.7443, 0.8398], ["O", 0.8349, 0.6668, 0.0829], ["Ta", 0.8166, 0.1121, 0.7291], ["Zr", 0.9869, 0.1616, 0.4487], ["Zr", 0.1756, 0.19, 0.1555], ["O", 0.3043, 0.784, 0.9973], ["O", 0.8513, 0.4488, 0.2089], ["Ta", 0.6435, 0.6912, 0.3207], ["O", 0.9214, 0.3183, 0.3548], ["O", 0.4787, 0.6961, 0.782], ["Zr", 0.9222, 0.0601, 0.1257], ["Zr", 0.7404, 0.5207, 0.0586], ["Ta", 0.9208, 0.4915, 0.3734], ["Zr", 0.04, 0.5147, 0.1005], ["O", 0.2315, 0.7993, 0.2524], ["O", 0.6372, 0.8099, 0.9984], ["O", 0.078, 0.3413, 0.1031], ["O", 0.3429, 0.0984, 0.5162], ["O", 0.7459, 0.988, 0.1171], ["O", 0.8122, 0.1319, 0.2842], ["O", 0.0423, 0.7029, 0.8086], ["O", 0.6774, 0.7545, 0.495], ["O", 0.12, 0.2007, 0.554], ["O", 0.4679, 0.4105, 0.2214], ["O", 0.2745, 0.6183, 0.8292], ["O", 0.0494, 0.1176, 0.2483], ["O", 0.6672, 0.3609, 0.0958], ["O", 0.0397, 0.14, 0.014], ["Zr", 0.2689, 0.1771, 0.6618], ["O", 0.4421, 0.1383, 0.7441], ["O", 0.955, 0.044, 0.7938], ["O", 0.8656, 0.1542, 0.5759], ["O", 0.595, 0.8894, 0.7675], ["O", 0.8494, 0.4737, 0.5249], ["O", 0.12, 0.8783, 0.9047], ["O", 0.2108, 0.0918, 0.8037], ["O", 0.893, 0.6956, 0.6], ["O", 0.4688, 0.8427, 0.5642], ["O", 0.4837, 0.2712, 0.4377], ["O", 0.6458, 0.5826, 0.1967], ["O", 0.3243, 0.0962, 0.261], ["O", 0.3445, 0.2395, 0.0915], ["O", 0.5342, 0.1648, 0.9824], ["Ta", 0.2556, 0.9685, 0.8935], ["Zr", 0.9469, 0.8722, 0.8076], ["O", 0.4178, 0.434, 0.9342], ["O", 0.0344, 0.7504, 0.4413], ["O", 0.2906, 0.3387, 0.7028], ["O", 0.1435, 0.5343, 0.9628], ["Ta", 0.7855, 0.293, 0.2287], ["O", 0.551, 0.1233, 0.2352], ["Ta", 0.5233, 0.4165, 0.3773], ["Ta", 0.9659, 0.2832, 0.9488], ["Zr", 0.4856, 0.3266, 0.0553], ["Ta", 0.7578, 0.6128, 0.5597], ["O", 0.6968, 0.818, 0.2415], ["O", 0.8525, 0.2531, 0.8209], ["O", 0.0779, 0.704, 0.0809], ["O", 0.7625, 0.953, 0.4429], ["Ta", 0.2237, 0.4469, 0.3585], ["O", 0.0439, 0.8559, 0.6551], ["O", 0.4571, 0.9066, 0.1624], ["Zr", 0.9224, 0.8808, 0.5142], ["Zr", 0.6345, 0.9263, 0.571], ["O", 0.299, 0.8784, 0.7458]]}, "run_times": ["r²SCAN and HSE06 on the channel's crystal in our DFT code (8 atoms): 44 s on 16 vCPUs (Intel Xeon).", "melt, quench and vibrations of the glass with PET-MAD, 6 runs (104 atoms): 978 to 2,252 s each on 4 vCPUs (AMD EPYC, Intel Xeon).", "r²SCAN relaxation of the glass in our DFT code, 6 runs (104 atoms): 138 to 628 s each on 16 vCPUs (AMD EPYC, Intel Xeon).", "levels of the glass in our DFT code, once with HSE06 and twice with dielectric-dependent PBE0, 6 runs (104 atoms): 210 to 450 s each on 16 vCPUs (AMD EPYC).", "melt and quench of the insulator on the channel with PET-MAD, 10 runs (221 atoms): 665 to 1,558 s each on 16 vCPUs (AMD EPYC, Intel Xeon).", "r²SCAN relaxation of the stack in our DFT code, 10 runs (221 atoms): 251 to 601 s each on 16 vCPUs (AMD EPYC, Intel Xeon)."]}